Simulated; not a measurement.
{"subject": "A step of wet etching: the Ge–H bond of Ge(OH)₃–H, attacked in water by OH⁻, with 3 further water molecules", "context": "The molecule can be a dissolved product of etching. The etchant is met in TMAH, KOH and ammonia baths. Clusters and etchants are crossed systematically, so this needn't be a workable etch, and one step's rate isn't a film's etch rate.", "cluster_smiles": "[OH][Ge:1]([OH])([OH])[H:2]", "etchant_smiles": "[OH-:3]", "numbered_atoms": "1 is the centre, 2 leaves it, and 3 or an atom like it attacks. Protons on N, O, S and halogens are free to move, so the names are of the starting forms.", "total_charge": -1, "method": {"search": "A learned potential (OrbMol-v2), with a correction for the solvent that we fitted to DFT, searched at random for the complexes, intermediates and saddles, with protons passing directly or by way of the other molecules. It kept only paths on which the named etchant breaks the named bond, though a water may bind the centre too, and which leave the cluster's other bonds whole. So an attack by another of the molecules, on another bond or on a capping group may be faster. Most of that search ran on a quicker network that we taught to copy the potential, which then refined the lowest. All structures are closed shells, so no path by way of radicals, or of the solid's own electrons and holes, was searched.", "structures_and_vibrations": "B3LYP-D4 in PySCF, in a C-PCM continuum of water with SMD's radii (but at least 2 Å for metals), then converged the lowest candidates, followed each saddle downhill to both its ends by relaxations in short steps, and gave the vibrations, by differences of its forces. Its basis is def2-SVP on H to F, and def2-TZVP on heavier atoms without the main groups' f functions, with diffuse functions on N, chalcogens and halogens. Every structure, vibration and energy here is from DFT or beyond. ", "energies": "Final energies are single points by PySCF, in the def2-TZVPD basis with density fitting, in SMD's continuum of water at 25 °C, with SMD18's radii for Br and I and at least 2 Å for each metal. Elements past Kr have def2's scalar-relativistic core potentials, and there is no other relativity, no spin–orbit coupling and no counterpoise correction. The second continuum is C-PCM, with 1.2 times the van der Waals radii (1.32 Å for H, and at least 2.4 Å for metals) and no surface tensions. The values in a vacuum are on the same structures. There most ions with two or more negative charges don't bind their last electrons, which only the basis holds in. CCSD(T) is a composite estimate of its basis limit in a vacuum, with ωB97M-V's solvation energy added: Hartree–Fock in quadruple zeta, MP2's correlation extrapolated from triple and quadruple zeta (both by PySCF), and Psi4's DLPNO-CCSD(T) less its local MP2 in triple zeta, with its normal cut-offs, but for a tight one on pairs and looser ones on triples. The bases are jun-cc-pV(n+d)Z for H, B to F and Al to Cl, cc-pwCVnZ for the d block, and aug-cc-pwCVnZ less its highest diffuse shell for the heavier p block, with core potentials from Cu on. The d block's outer cores and the heavier p block's d shells are correlated, and other cores are frozen. On 14 small reactions of ours, the local approximation was 0.014 eV (0.6% of their mean size) from canonical CCSD(T) on average, and at most 0.04 eV (3%), and bound every complex a little too weakly.", "charges_and_bond_orders": "Charges, Wiberg's bond orders (both in intrinsic atomic orbitals) and frontier levels are ωB97M-V's in SMD. Atoms are numbered by their lines in that point's own structure, and angles are in degrees.", "free_energies": "A free energy adds to each method's energy the zero-point and thermal terms of a rigid rotor and harmonic oscillator, with Grimme's free-rotor entropy for soft modes, at 1 mol/L. Each state is the lowest arrangement that was found for it, with no symmetry number or entropy of conformers, so values are for one bond. Changes of conformer and of hydrogen bonds, the moves of protons away from an intermediate's centre or within the reactants' and products' complexes, and a metal's uptake of water are all taken to be fast.", "barriers_and_rates": "The barrier is the largest rise in free energy along the path, from the separate reactants, their complex, or any intermediate that is reached before that rise's top. B3LYP-D4, with estimated thermal terms, judges which minima off the path are so reached. But where such a minimum seemed deep enough to raise the barrier, and its way in lay within about 30 kJ/mol of that top, ωB97M-V at 25 °C settles it for all methods. Every method's barrier is along the path that is lowest by ωB97M-V, which needn't be its own lowest. Rates are Eyring's, with no tunnelling or recrossing. The continuum is that of pure water at 25 °C at every temperature, which is a rough stand-in for a hot or concentrated bath, and its own entropy is counted in the energy. Bringing molecules together costs a gas's entropy here, so a barrier from the separate reactants probably grows too fast with temperature, by roughly 15 kJ/mol in 100 K, and these rates give no reliable activation energy."}, "known_errors": "These calculations missed their check against measurements, in every method. On 31 measured rates of molecules in water, ωB97M-V's barriers are 13 kJ/mol (17%) off on average, which is over a hundredfold in rate. It orders 49 of 53 clearly different pairs of molecules' rates rightly, but its differences are about as far off as the measured ones are large. Against 19 etch rates of Si, Ge and their compounds, each taken as one site's barrier, it's 27 kJ/mol (30%) off, and orders only 16 of 21 clear pairs rightly, so it doesn't predict selectivities. Its 22 activation energies are 30 kJ/mol (51%) too low on average. No molecule tested an oxidation, fluoride's attack on Si, or any bond of Si or Ge but Si–O, and nothing tested HfO₂, ZrO₂, a low-k film or any III–V compound but AlN. For bonds of Ge, ωB97M-V rightly makes SiGe slower than Si in TMAH, but with a barrier 40 kJ/mol (46%) too high. That of Ge in H₂O₂ is 57 (83%) too high, which wrongly makes it slower than Si there, though it really etches far faster. Water's own path also runs in such a bath, so a barrier above water's doesn't mean that this etchant slows the step. In our own tests, three new searches in place of the one, with an earlier and less thorough way of following them up, moved 102 barriers by 4 kJ/mol (6%) on average, 13 of them by over 10, and by at most 26. Converging and vibrating the structures again in a triple-zeta basis on every atom moved 21 smaller cases' barriers by 1.2 kJ/mol (1.4%) on average, and by at most 4. The forces leave out the grid's response. Adding it, on a finer grid, moved 34 structures' free energies by 0.3 kJ/mol on average (0.4% of a typical barrier), and by at most 3.", "separate_reactants": {"about": "The zero of every level is the cluster alone at 1 mol/L, and the etchant together with its waters at 1 mol/L, each in the continuum.", "cluster": {"centre": "Ge2", "centre's_charge": 1.52, "centre's_neighbours": [{"atoms": "Ge2–H6", "group": "H, which leaves", "length_ang": 1.523, "bond_order": 0.88, "charge": -0.11}, {"atoms": "Ge2–O1", "group": "OH", "length_ang": 1.789, "bond_order": 0.76, "charge": -0.88, "hydrogen_bonds_accepted": 0, "angle_from_the_leaving_atom": 116}, {"atoms": "Ge2–O3", "group": "OH", "length_ang": 1.794, "bond_order": 0.77, "charge": -0.89, "hydrogen_bonds_accepted": 0, "angle_from_the_leaving_atom": 107}, {"atoms": "Ge2–O4", "group": "OH", "length_ang": 1.79, "bond_order": 0.76, "charge": -0.89, "hydrogen_bonds_accepted": 0, "angle_from_the_leaving_atom": 115}], "highest_filled_eV": -11.353, "lowest_empty_eV": 0.874}, "etchant_with_its_waters": {"molecules": "OH⁻ + 3 H₂O", "highest_filled_eV": -9.85}}, "mechanism": "associative: the centre takes a new group, and the bond breaks afterwards", "lowest_path_found": [{"point": "the reactants' complex", "molecules": "GeH₃O₃⁻ + 4 H₂O", "free_energy_at_25_C_kJ_per_mol": {"ωB97M-V": 5.8, "PBE0-D3(BJ)": 3.5, "r²SCAN-D4": -3.1, "LC-ωPBE-D3(BJ)": 12.5, "CCSD(T)": 4.1, "ωB97M-V in C-PCM": -2.7}, "energy_without_thermal_terms_by_ωB97M-V_kJ_per_mol": -72.7, "centre": "Ge2", "centre's_charge": 1.42, "centre's_neighbours": [{"atoms": "Ge2–H5", "group": "H, which leaves", "length_ang": 1.533, "bond_order": 0.88, "charge": -0.13}, {"atoms": "Ge2–O1", "group": "O", "length_ang": 1.739, "bond_order": 0.97, "charge": -1.04, "hydrogen_bonds_accepted": 2, "angle_from_the_leaving_atom": 117}, {"atoms": "Ge2–O3", "group": "OH", "length_ang": 1.816, "bond_order": 0.72, "charge": -0.93, "hydrogen_bonds_accepted": 0, "angle_from_the_leaving_atom": 106}, {"atoms": "Ge2–O4", "group": "OH", "length_ang": 1.818, "bond_order": 0.71, "charge": -0.93, "hydrogen_bonds_accepted": 0, "angle_from_the_leaving_atom": 105}]}, {"point": "saddle 1", "what": "Between the two ends of its descents, Ge2–O8 forms and H17 moves from O8 to O9.", "unstable_mode_per_cm": "592i", "that_mode_mostly_changes": ["O9–H17", "O8–H17"], "free_energy_at_25_C_kJ_per_mol": {"ωB97M-V": 30.5, "PBE0-D3(BJ)": 30.0, "r²SCAN-D4": 20.6, "LC-ωPBE-D3(BJ)": 36.6, "CCSD(T)": 39.5, "ωB97M-V in C-PCM": 17.9}, "energy_without_thermal_terms_by_ωB97M-V_kJ_per_mol": -33.6, "centre": "Ge2", "centre's_charge": 1.46, "centre's_neighbours": [{"atoms": "Ge2–H5", "group": "H, which leaves", "length_ang": 1.53, "bond_order": 0.85, "charge": -0.15}, {"atoms": "Ge2–O1", "group": "OH", "length_ang": 1.801, "bond_order": 0.74, "charge": -0.88, "hydrogen_bonds_accepted": 1, "angle_from_the_leaving_atom": 122}, {"atoms": "Ge2–O3", "group": "OH", "length_ang": 1.854, "bond_order": 0.64, "charge": -0.94, "hydrogen_bonds_accepted": 0, "angle_from_the_leaving_atom": 101}, {"atoms": "Ge2–O4", "group": "OH", "length_ang": 1.812, "bond_order": 0.72, "charge": -0.9, "hydrogen_bonds_accepted": 0, "angle_from_the_leaving_atom": 120}, {"atoms": "Ge2–O8", "group": "OH₂", "length_ang": 2.254, "bond_order": 0.29, "charge": -0.82, "hydrogen_bonds_accepted": 0, "angle_from_the_leaving_atom": 83}], "other_changing_bonds": [{"atoms": "O8–H17", "length_ang": 1.155, "bond_order": 0.48}, {"atoms": "O9–H17", "length_ang": 1.271, "bond_order": 0.38}]}, {"point": "intermediate 1", "what": "an adduct", "molecules": "GeH₅O₄⁻ + 3 H₂O", "free_energy_at_25_C_kJ_per_mol": {"ωB97M-V": 5.3, "PBE0-D3(BJ)": 11.5, "r²SCAN-D4": 2.1, "LC-ωPBE-D3(BJ)": 15.8, "CCSD(T)": 16.0, "ωB97M-V in C-PCM": -2.8}, "energy_without_thermal_terms_by_ωB97M-V_kJ_per_mol": -74.0, "centre": "Ge2", "centre's_charge": 1.44, "centre's_neighbours": [{"atoms": "Ge2–H5", "group": "H, which leaves", "length_ang": 1.541, "bond_order": 0.85, "charge": -0.16}, {"atoms": "Ge2–O1", "group": "OH", "length_ang": 1.842, "bond_order": 0.66, "charge": -0.86, "hydrogen_bonds_accepted": 1, "angle_from_the_leaving_atom": 122}, {"atoms": "Ge2–O3", "group": "OH", "length_ang": 1.911, "bond_order": 0.58, "charge": -0.96, "hydrogen_bonds_accepted": 0, "angle_from_the_leaving_atom": 91}, {"atoms": "Ge2–O4", "group": "OH", "length_ang": 1.844, "bond_order": 0.66, "charge": -0.87, "hydrogen_bonds_accepted": 1, "angle_from_the_leaving_atom": 122}, {"atoms": "Ge2–O6", "group": "OH", "length_ang": 1.95, "bond_order": 0.52, "charge": -0.9, "hydrogen_bonds_accepted": 1, "angle_from_the_leaving_atom": 93}]}, {"point": "saddle 2", "what": "Between the two ends of its descents, Ge2–H5 breaks.", "unstable_mode_per_cm": "288i", "that_mode_mostly_changes": ["Ge2–H5"], "free_energy_at_25_C_kJ_per_mol": {"ωB97M-V": 93.1, "PBE0-D3(BJ)": 86.8, "r²SCAN-D4": 77.5, "LC-ωPBE-D3(BJ)": 100.8, "CCSD(T)": 104.0, "ωB97M-V in C-PCM": 82.2}, "energy_without_thermal_terms_by_ωB97M-V_kJ_per_mol": 34.5, "centre": "Ge2", "centre's_charge": 1.71, "centre's_neighbours": [{"atoms": "Ge2–H5", "group": "H, which leaves", "length_ang": 2.644, "bond_order": 0.12, "charge": -0.44}, {"atoms": "Ge2–O1", "group": "OH", "length_ang": 1.781, "bond_order": 0.77, "charge": -0.9, "hydrogen_bonds_accepted": 0, "angle_from_the_leaving_atom": 80}, {"atoms": "Ge2–O3", "group": "OH", "length_ang": 1.781, "bond_order": 0.77, "charge": -0.9, "hydrogen_bonds_accepted": 0, "angle_from_the_leaving_atom": 80}, {"atoms": "Ge2–O4", "group": "OH", "length_ang": 1.8, "bond_order": 0.72, "charge": -0.9, "hydrogen_bonds_accepted": 0, "angle_from_the_leaving_atom": 177}, {"atoms": "Ge2–O8", "group": "OH", "length_ang": 1.777, "bond_order": 0.78, "charge": -0.89, "hydrogen_bonds_accepted": 0, "angle_from_the_leaving_atom": 80}]}, {"point": "intermediate 2", "what": "an intermediate with the bond broken and a new group on the centre", "molecules": "GeH₄O₄ + H⁻ + 3 H₂O", "free_energy_at_25_C_kJ_per_mol": {"ωB97M-V": 83.0, "PBE0-D3(BJ)": 74.1, "r²SCAN-D4": 67.0, "LC-ωPBE-D3(BJ)": 88.1, "CCSD(T)": 90.3, "ωB97M-V in C-PCM": 68.9}, "energy_without_thermal_terms_by_ωB97M-V_kJ_per_mol": 20.7, "centre": "Ge2", "centre's_charge": 1.77, "centre's_neighbours": [{"atoms": "Ge2–H5", "group": "H, which leaves", "length_ang": 4.264, "bond_order": 0, "charge": -0.53}, {"atoms": "Ge2–O1", "group": "OH", "length_ang": 1.77, "bond_order": 0.79, "charge": -0.91, "hydrogen_bonds_accepted": 0, "angle_from_the_leaving_atom": 75}, {"atoms": "Ge2–O3", "group": "OH", "length_ang": 1.774, "bond_order": 0.78, "charge": -0.91, "hydrogen_bonds_accepted": 0, "angle_from_the_leaving_atom": 74}, {"atoms": "Ge2–O4", "group": "OH", "length_ang": 1.774, "bond_order": 0.78, "charge": -0.91, "hydrogen_bonds_accepted": 0, "angle_from_the_leaving_atom": 73}, {"atoms": "Ge2–O8", "group": "OH", "length_ang": 1.778, "bond_order": 0.77, "charge": -0.88, "hydrogen_bonds_accepted": 0, "angle_from_the_leaving_atom": 177}]}, {"point": "saddle 3", "what": "Between the two ends of its descents, H10 moves from O1 to H5.", "unstable_mode_per_cm": "1216i", "that_mode_mostly_changes": ["H5–H10", "O1–H10"], "free_energy_at_25_C_kJ_per_mol": {"ωB97M-V": 84.6, "PBE0-D3(BJ)": 77.2, "r²SCAN-D4": 64.8, "LC-ωPBE-D3(BJ)": 92.4, "CCSD(T)": 89.6, "ωB97M-V in C-PCM": 75.9}, "energy_without_thermal_terms_by_ωB97M-V_kJ_per_mol": 24.1, "centre": "Ge2", "centre's_charge": 1.73, "centre's_neighbours": [{"atoms": "Ge2–H5", "group": "H, which leaves", "length_ang": 3.343, "bond_order": 0, "charge": -0.43}, {"atoms": "Ge2–O1", "group": "OH", "length_ang": 1.749, "bond_order": 0.88, "charge": -0.98, "hydrogen_bonds_accepted": 0, "angle_from_the_leaving_atom": 39}, {"atoms": "Ge2–O3", "group": "OH", "length_ang": 1.787, "bond_order": 0.76, "charge": -0.88, "hydrogen_bonds_accepted": 0, "angle_from_the_leaving_atom": 152}, {"atoms": "Ge2–O4", "group": "OH", "length_ang": 1.792, "bond_order": 0.74, "charge": -0.92, "hydrogen_bonds_accepted": 0, "angle_from_the_leaving_atom": 91}, {"atoms": "Ge2–O8", "group": "OH", "length_ang": 1.785, "bond_order": 0.75, "charge": -0.92, "hydrogen_bonds_accepted": 0, "angle_from_the_leaving_atom": 93}], "other_changing_bonds": [{"atoms": "O1–H10", "length_ang": 1.177, "bond_order": 0.45}, {"atoms": "H5–H10", "length_ang": 1.08, "bond_order": 0.43}]}, {"point": "the products' complex", "molecules": "GeH₃O₄⁻ + H₂ + 3 H₂O", "free_energy_at_25_C_kJ_per_mol": {"ωB97M-V": -14.6, "PBE0-D3(BJ)": -7.9, "r²SCAN-D4": -23.6, "LC-ωPBE-D3(BJ)": -6.6, "CCSD(T)": -17.7, "ωB97M-V in C-PCM": -22.8}, "energy_without_thermal_terms_by_ωB97M-V_kJ_per_mol": -62.7, "centre": "Ge2", "centre's_charge": 1.71, "centre's_neighbours": [{"atoms": "Ge2–H5", "group": "H₂, which leaves", "length_ang": 3.809, "bond_order": 0, "charge": 0.0}, {"atoms": "Ge2–O1", "group": "OH", "length_ang": 1.805, "bond_order": 0.71, "charge": -0.9, "hydrogen_bonds_accepted": 0}, {"atoms": "Ge2–O3", "group": "OH", "length_ang": 1.804, "bond_order": 0.72, "charge": -0.9, "hydrogen_bonds_accepted": 0}, {"atoms": "Ge2–O4", "group": "OH", "length_ang": 1.792, "bond_order": 0.74, "charge": -0.92, "hydrogen_bonds_accepted": 0}, {"atoms": "Ge2–O7", "group": "O", "length_ang": 1.719, "bond_order": 1.0, "charge": -1.04, "hydrogen_bonds_accepted": 2}]}], "barrier": {"at_25_C_kJ_per_mol": {"ωB97M-V": 93.1, "PBE0-D3(BJ)": 86.8, "r²SCAN-D4": 80.6, "LC-ωPBE-D3(BJ)": 100.8, "CCSD(T)": 104.0, "ωB97M-V in C-PCM": 85.0}, "range_over_the_methods_kJ_per_mol": 23.4, "that_range_as_percent_of_ωB97M-V's_barrier": 25, "by_ωB97M-V_it_runs": "from the separate reactants to saddle 2", "its_parts_by_ωB97M-V_kJ_per_mol": {"energy_in_a_vacuum": -39.4, "the_continuum": 73.9, "zero_point_energy": 6.6, "thermal_enthalpy": -3.8, "minus_T_times_entropy": 55.8}, "the_same_rise_by_the_structures'_B3LYP-D4_kJ_per_mol": 108.9}, "rates": [{"celsius": 25, "barrier_by_ωB97M-V_kJ_per_mol": 93.1, "log10_of_the_rate_per_second_with_1_mol_per_L_of_etchant": {"ωB97M-V": -3.5, "PBE0-D3(BJ)": -2.4, "r²SCAN-D4": -1.3, "LC-ωPBE-D3(BJ)": -4.9, "CCSD(T)": -5.4, "ωB97M-V in C-PCM": -2.1}, "log10_of_the_dilute_rate_constant_from_the_separate_reactants_by_ωB97M-V_L_per_mol_s": -3.5}, {"celsius": 80, "barrier_by_ωB97M-V_kJ_per_mol": 103.2, "log10_of_the_rate_per_second_with_1_mol_per_L_of_etchant": {"ωB97M-V": -2.4, "PBE0-D3(BJ)": -1.5, "r²SCAN-D4": -0.1, "LC-ωPBE-D3(BJ)": -3.5, "CCSD(T)": -4.0, "ωB97M-V in C-PCM": -0.8}}], "another_path": {"mechanism": "associative: the centre takes a new group, and the bond breaks afterwards", "points": ["the reactants' complex", "saddle 1", "intermediate 1", {"point": "saddle 4", "what": "Between the two ends of its descents, Ge2–H5 breaks, H10 moves from O1 to O8 and H16 moves from O8 to H5.", "unstable_mode_per_cm": "746i", "that_mode_mostly_changes": ["O8–H16", "H5–H16"], "free_energy_at_25_C_kJ_per_mol": {"ωB97M-V": 110.1, "PBE0-D3(BJ)": 102.2, "r²SCAN-D4": 85.6, "LC-ωPBE-D3(BJ)": 116.3, "CCSD(T)": 121.2, "ωB97M-V in C-PCM": 96.3}, "energy_without_thermal_terms_by_ωB97M-V_kJ_per_mol": 45.2, "centre": "Ge2", "centre's_charge": 1.66, "centre's_neighbours": [{"atoms": "Ge2–H5", "group": "H₂, which leaves", "length_ang": 2.091, "bond_order": 0.21, "charge": -0.26}, {"atoms": "Ge2–O1", "group": "OH", "length_ang": 1.79, "bond_order": 0.76, "charge": -0.92, "hydrogen_bonds_accepted": 0, "angle_from_the_leaving_atom": 86}, {"atoms": "Ge2–O3", "group": "OH", "length_ang": 1.819, "bond_order": 0.69, "charge": -0.92, "hydrogen_bonds_accepted": 0, "angle_from_the_leaving_atom": 172}, {"atoms": "Ge2–O4", "group": "OH", "length_ang": 1.803, "bond_order": 0.72, "charge": -0.89, "hydrogen_bonds_accepted": 0, "angle_from_the_leaving_atom": 80}, {"atoms": "Ge2–O6", "group": "OH", "length_ang": 1.789, "bond_order": 0.76, "charge": -0.91, "hydrogen_bonds_accepted": 0, "angle_from_the_leaving_atom": 84}], "other_changing_bonds": [{"atoms": "H5–H16", "length_ang": 0.946, "bond_order": 0.54}, {"atoms": "O8–H16", "length_ang": 1.335, "bond_order": 0.33}]}, "the products' complex"], "barrier_at_25_C_kJ_per_mol": {"ωB97M-V": 110.1, "PBE0-D3(BJ)": 102.2, "r²SCAN-D4": 88.7, "LC-ωPBE-D3(BJ)": 116.3, "CCSD(T)": 121.2, "ωB97M-V in C-PCM": 99.0}}, "net_reaction": {"about": "That bond's reaction with the neutral reagent, between separate molecules in the continuum with no explicit water, each at 1 mol/L but for water, which is pure. Against eight measured equilibria, ωB97M-V's net reactions are 28 kJ/mol (109%) too favourable for the four in which HF replaces a borate's OH, and 6 (47%) off on average for the rest.", "smiles": "O + [OH][GeH]([OH])[OH] >> [H][H] + [OH][Ge]([OH])([OH])[OH]", "free_energy_at_25_C_kJ_per_mol": {"ωB97M-V": -14.8, "PBE0-D3(BJ)": -10.3, "r²SCAN-D4": -22.5, "LC-ωPBE-D3(BJ)": -12.5, "CCSD(T)": -14.0, "ωB97M-V in C-PCM": -23.0}, "energy_without_thermal_terms_by_ωB97M-V_kJ_per_mol": -2.6}, "starts_in_the_search": 8299, "series": ["Ge–H, with OH or SiH₃ on the centre, in which what changes is the number of SiH₃ groups on the centre", "Ge–H, with OH or GeH₃ on the centre, in which what changes is the number of GeH₃ groups on the centre", "Ge(OH)₃–H with each etchant"], "structures_ang": {"the separate cluster": ["O 0.919 1.041 0.982", "Ge -0.116 0.253 -0.247", "O 0.685 -1.227 -0.869", "O -1.485 -0.182 0.819", "H 1.737 1.402 0.603", "H -0.473 1.106 -1.458", "H 0.963 -1.829 -0.159", "H -2.231 -0.564 0.329"], "the reactants' complex": ["O -0.926 1.302 0.682", "Ge -2.033 0.023 0.280", "O -2.049 -0.289 -1.509", "O -1.541 -1.543 1.062", "H -3.502 0.222 0.674", "O 1.320 0.593 1.781", "O 0.583 2.137 -1.288", "O 0.701 -0.493 -2.133", "O 1.204 -1.694 0.361", "H 0.415 0.876 1.405", "H -1.124 -0.402 -1.833", "H -0.600 -1.742 0.862", "H 1.173 0.454 2.728", "H -0.014 1.849 -0.520", "H 1.388 2.476 -0.870", "H 0.953 -0.973 -1.313", "H 0.788 0.460 -1.890", "H 1.881 -2.351 0.581", "H 1.383 -0.904 0.939"], "saddle 1": ["O 0.633 -0.988 -0.542", "Ge 0.661 -1.173 1.250", "O 2.257 -2.113 1.174", "O -0.317 -2.558 1.888", "H 1.042 -0.014 2.173", "O -0.440 2.480 -2.111", "O 2.026 1.288 -1.456", "O -1.351 -0.159 1.237", "O -1.634 0.362 -1.106", "H -0.210 -0.572 -0.869", "H 2.630 -2.232 2.060", "H -1.228 -2.247 2.011", "H -0.686 3.239 -1.561", "H 1.219 1.796 -1.697", "H 1.659 0.446 -1.108", "H -1.294 0.662 1.749", "H -1.583 0.133 0.144", "H -2.416 -0.054 -1.494", "H -0.967 1.705 -1.743"], "intermediate 1": ["O -1.744 0.040 0.322", "Ge -0.696 -1.473 0.245", "O -1.602 -2.090 -1.321", "O 0.856 -1.327 -0.740", "H -1.067 -2.768 0.991", "O 0.216 -0.724 1.797", "O 0.609 0.830 -2.504", "O 1.726 1.438 1.447", "O -0.290 2.320 -0.267", "H -2.422 -0.028 -0.368", "H -1.434 -1.517 -2.085", "H 1.560 -0.988 -0.164", "H 0.704 -1.427 2.249", "H -0.881 1.561 -0.047", "H 0.725 0.006 -1.978", "H 1.773 1.901 2.296", "H 1.183 0.613 1.626", "H 0.302 1.469 -1.824", "H 0.482 2.163 0.323"], "saddle 2": ["O -1.594 0.432 1.416", "Ge -1.587 -0.355 -0.182", "O -0.850 -1.974 -0.264", "O -3.332 -0.748 -0.386", "H 0.965 0.313 -0.009", "O 1.899 -1.908 0.148", "O 0.934 1.306 2.194", "O -1.457 0.688 -1.614", "O 1.145 1.556 -2.071", "H -0.717 0.759 1.726", "H 0.120 -1.999 -0.086", "H -3.660 -1.325 0.320", "H 1.643 -0.930 0.115", "H 1.008 2.268 2.101", "H 1.089 0.944 1.263", "H -0.545 1.003 -1.820", "H 2.135 -2.069 1.075", "H 1.222 1.045 -1.201", "H 1.583 0.992 -2.727"], "intermediate 2": ["O -1.376 -0.352 1.727", "Ge -1.833 -0.477 0.022", "O -1.004 -1.797 -0.825", "O -1.673 1.064 -0.843", "H 2.314 0.518 -0.003", "O 1.659 -1.804 -0.465", "O 0.837 1.486 -1.714", "O -3.563 -0.879 0.114", "O 1.015 0.831 2.064", "H -0.491 0.095 1.847", "H -0.015 -1.785 -0.680", "H -0.742 1.225 -1.167", "H 1.951 -0.852 -0.261", "H 1.053 2.431 -1.759", "H 1.465 1.110 -1.010", "H -3.958 -1.019 -0.761", "H 1.889 -2.306 0.333", "H 1.554 0.722 1.210", "H 0.918 1.790 2.170"], "saddle 3": ["O -1.604 0.559 1.500", "Ge -1.887 -0.394 0.061", "O -3.562 -1.002 -0.080", "O -0.826 -1.837 -0.005", "H 0.503 1.362 1.602", "O 1.587 -0.833 0.940", "O 2.485 -0.050 -1.539", "O -1.736 0.553 -1.445", "O 0.593 1.951 -0.991", "H -0.504 0.976 1.552", "H -3.785 -1.622 0.633", "H 0.064 -1.611 0.356", "H 1.218 0.029 1.284", "H 2.258 -0.439 -0.661", "H 2.148 -0.686 -2.188", "H -0.917 1.109 -1.387", "H 2.110 -1.207 1.665", "H 0.574 1.830 -0.011", "H 1.281 1.311 -1.285"], "the products' complex": ["O -2.208 0.003 -1.459", "Ge -0.717 -0.638 -0.669", "O -0.941 -2.418 -0.475", "O 0.609 -0.608 -1.873", "H -3.590 -2.130 1.339", "O 2.077 -0.129 1.586", "O -0.421 0.248 0.774", "O 2.487 1.196 -0.857", "O 0.329 2.709 0.113", "H -2.419 -0.482 -2.273", "H -1.685 -2.613 0.117", "H 1.307 0.037 -1.598", "H 2.242 -1.083 1.616", "H 1.108 -0.039 1.322", "H -3.108 -1.616 1.628", "H 2.562 0.681 -0.021", "H 1.824 1.883 -0.614", "H 0.546 3.190 0.925", "H -0.002 1.808 0.417"], "saddle 4": ["O -0.716 1.477 1.369", "Ge -1.687 0.077 0.820", "O -3.352 0.770 1.057", "O -2.014 -1.279 1.963", "H 0.124 -0.961 0.698", "O -1.774 -0.224 -0.941", "O 0.443 -1.009 -2.361", "O 1.755 0.614 0.896", "O 2.592 0.486 -1.583", "H 0.260 1.292 1.275", "H -3.481 1.572 0.530", "H -1.236 -1.855 2.026", "H -0.925 -0.520 -1.355", "H 1.239 -0.470 -2.113", "H 0.683 -1.920 -2.135", "H 0.849 -0.360 0.786", "H 2.336 0.345 1.623", "H 2.344 0.582 -0.609", "H 2.560 1.383 -1.947"]}, "run_times": ["search by a learned potential (OrbMol-v2) plus a model of solvation, 2 runs (11 to 19 atoms): 298 to 1,359 s each on 16 vCPUs (AMD EPYC).", "convergence of saddles, with the descents to their ends, by B3LYP-D4 in C-PCM water, in PySCF, 4 runs (19 atoms): 305 to 483 s each on 8 vCPUs (AMD EPYC).", "relaxation of the lowest candidates by B3LYP-D4 in C-PCM water, in PySCF, 5 runs (19 atoms): 42 to 272 s each on 8 vCPUs (AMD EPYC).", "vibrations by B3LYP-D4 in C-PCM water, in PySCF, 8 runs (19 atoms): 239 to 347 s each on 16 vCPUs (AMD EPYC, Intel Xeon).", "search by a learned potential (OrbMol-v2) plus a model of solvation, 4 runs (2 to 9 atoms): 10 to 198 s each on 4 vCPUs (AMD EPYC, Intel Xeon).", "relaxation of the lowest candidates by B3LYP-D4 in C-PCM water, in PySCF, 5 runs (2 to 11 atoms): 12 to 110 s each on 4 vCPUs (AMD EPYC, Intel Xeon).", "vibrations by B3LYP-D4 in C-PCM water, in PySCF, 5 runs (2 to 11 atoms): 4 to 126 s each on 4 vCPUs (AMD EPYC).", "def2-TZVPD single points in PySCF, in four functionals in SMD water, and in ωB97M-V also in C-PCM and a vacuum, 13 runs (2 to 19 atoms): 5 to 609 s each on 4 vCPUs (AMD EPYC, Intel Xeon)."]}